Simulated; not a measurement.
{"formula": "MgZn7Se8", "space_group": "F-43m", "property": "a dopant's or impurity's charge states, levels and formation energy", "of": {"defect": "Ga on Mg's site"}, "series": ["Guests on Mg's site in MgZn7Se8 (F-43m)", "Ga on Mg's site in different crystals"], "results": {"r²SCAN": {"method": {"name": "r²SCAN supercell at one k-point, searched from several starting structures in PBEsol, corrected for its size, and set against HSE06's band edges, with the energies of the states that are stable or nearly so from a larger supercell of 128 atoms", "program": "VASP 6.6.1 for the supercells and the alignment of the band edges, and our DFT code for the host's permittivities, gap in HSE06 and competing phases, with our own scripts for the search, the relaxations and the size correction", "known_error": "As it's run here, 16 levels of single donors were 0.12 eV from measured ones on average, or 39% of their mean depth. It gave no value for 4 more, which may be the harder ones. The tests of the method as it's run here weren't blind: the calculation, and our rules for which values count, were refined after results on those cases had been seen, though nothing was fitted to them. With earlier builds and no larger supercell, a blind test missed our pass mark on 20 donors, whose depths were 0.15 eV from measured ones on average (75% of the mean depth). Formation energies were checked only for 8 interstitial 3d metals in Si, and were 0.43 eV (16%) from measured ones on average, and mostly too low.", "formation_energies": "They are VASP's, all lowered by 0.02 eV, which is our DFT code's difference from it on single points at a charge of +1, each with its own elements. That is because VASP's PAW files here are lighter."}, "values": {"host_band_gap_in_HSE06_eV": 2.5, "stable_charges": [1, 0], "transition_levels": [{"charges": "+1/0", "rests_on": "a hydrogen-like model with r²SCAN's band mass", "above_valence_band_eV": 2.47, "below_conduction_band_eV": 0.02, "kind": "shallow donor"}], "formation_energy_with_fermi_level_at_valence_band_top_eV": {"+1": -1.44, "0": 1.04, "-1": 3.83}, "formation_energy_with_fermi_level_in_mid_gap_eV": -0.19, "growth_for_these_energies": {"favours_the_defect": "most", "chemical_potentials_from_elements_at_0_K_eV": {"Ga": 0.0, "Mg": -1.56}, "in_equilibrium_with": ["the phases into which the crystal would decompose, in its place", "solid GaSe from the Materials Project", "solid MgSe from the Materials Project"]}}, "bader_charges": {"method": "Bader's partition of r²SCAN's density in our DFT code, on VASP's structures and spins, in units of e. They are usually much smaller than formal charges.", "by_the_cell's_charge": {"+1": {"guest": 1.12, "atom_that_it_replaces": 1.64, "nearest_neighbours": [{"element": "Se", "count": 4, "mean_charge": -0.8, "in_the_perfect_crystal": -1.04}]}}}, "second_code": {"method": "Our DFT code repeated the stable states in r²SCAN as single points on VASP's structures and spins, with its own PAW files and its own energies of the elements. It then searched each for a lower electronic state, with the spin free and the atoms held. The structures, the band edges, any change in a larger supercell and any hydrogen-like estimate are taken from the first calculation, so those aren't checked.", "formation_energy_from_the_elements_in_mid_gap": {"VASP_eV": 1.39, "dft_eV": 1.37, "difference_as_percent": -1.2}, "search_by_charge": {"+1": "It found no state more than 0.05 eV lower."}}}, "HSE06": {"method": {"name": "HSE06 supercell at one k-point, with the atoms relaxed from where r²SCAN left them after a search in PBEsol, and corrected for its size, with r²SCAN's changes of energy in a larger supercell of 128 atoms", "program": "Our DFT code, after the semilocal runs in VASP 6.6.1, with our own scripts for the search, the relaxations and the size correction", "known_error": "As it's run here, 19 levels of single donors were 0.10 eV from measured ones on average, or 32% of their mean depth. It gave no value for 1 more, which may be the harder ones. The tests of the method as it's run here weren't blind: the calculation, and our rules for which values count, were refined after results on those cases had been seen, though nothing was fitted to them. With an earlier build of VASP, no larger supercell and the atoms held, a blind test missed our pass mark on 20 donors, whose depths were 0.13 eV from measured ones on average (59% of the mean depth)."}, "values": {"host_band_gap_eV": 2.5, "stable_charges": [1, 0], "transition_levels": [{"charges": "+1/0", "rests_on": "a hydrogen-like model with r²SCAN's band mass", "above_valence_band_eV": 2.47, "below_conduction_band_eV": 0.02, "kind": "shallow donor"}]}}, "DD-RSH-CAM": {"method": {"name": "DD-RSH-CAM supercell at one k-point, with the atoms relaxed from where r²SCAN left them after a search in PBEsol, and corrected for its size, with r²SCAN's changes of energy in a larger supercell of 128 atoms", "program": "Our DFT code, after the semilocal runs in VASP 6.6.1, with our own scripts for the search, the relaxations and the size correction", "known_error": "As it's run here, 20 levels of single donors were 0.15 eV from measured ones on average, or 50% of their mean depth, and mostly too deep. The tests of the method as it's run here weren't blind: the calculation, and our rules for which values count, were refined after results on those cases had been seen, though nothing was fitted to them. With an earlier build of VASP, no larger supercell and the atoms held, a blind test missed our pass mark on 17 donors, whose depths were 0.19 eV from measured ones on average (79% of the mean depth)."}, "values": {"host_band_gap_eV": 3.2, "stable_charges": [1, -1], "further_charges_may_be_stable": true, "transition_levels": [{"charges": "+1/-1", "above_valence_band_eV": 3.16, "below_conduction_band_eV": 0.04}]}}}, "agreement": "The functionals r²SCAN, HSE06 and DD-RSH-CAM agree that this defect can turn positive (a donor level), but not on whether it can also turn negative (an acceptor level): in r²SCAN and HSE06 it is stable at a charge of +1 and 0; in DD-RSH-CAM at +1 and −1. A level counts here however deep it is, and needn't dope the crystal. Further charges may be stable in DD-RSH-CAM. The one level that can be compared is (+1/0): r²SCAN and HSE06 make it shallow by the same hydrogen-like model, and differ by under 1% of the gap. These results aren't independent: the hybrids start from r²SCAN's structures and spins, or from each other's, and try no other charge, and r²SCAN takes HSE06's band edges.", "formation_energy_from_the_elements_in_mid_gap": {"about": "The guest comes from its element at 0 K, and any atom that it replaces returns to its own, so no compound limits their chemical potentials. The Fermi level is in the middle of HSE06's gap, and each method has its own lowest charge there. The elements have r²SCAN's structures and magnetic orders in each method, but for weak moments and moves worth under 0.05 eV, and any change that r²SCAN found in a larger supercell is added in each. Unless it's noted otherwise, the r²SCAN and rev-vdW-DF2 values are VASP's, shifted by our DFT code's difference from it on single points in r²SCAN. The HSE06 value comes from the same code and supercells as its levels, with no dispersion forces. The rev-vdW-DF2 value comes from single points in VASP on r²SCAN's structures and spins, at each charge within 0.5 eV of the lowest in r²SCAN. HSE06's and rev-vdW-DF2's formation energies haven't been checked against measurements.", "r²SCAN": {"program": "VASP, shifted towards our DFT code", "charge": 1, "energy_eV": 1.37}, "HSE06": {"program": "our DFT code", "charge": 1, "energy_eV": 1.18, "by_charge_with_fermi_level_at_valence_band_top_eV": {"+1": -0.07}}, "rev-vdW-DF2": {"program": "VASP, shifted towards our DFT code", "charge": 1, "energy_eV": 1.25}, "agreement": {"on_the_sign": "they agree", "spread_eV": 0.19, "spread_as_percent_of_the_mean_size": 15}}, "explaining_quantities": {"about": "These are for the first supercell, and the charges that came out stable, except those whose energy is only an estimate. Each functional relaxes from the last one's structure, and stops once it's predicted to gain under 8 meV more (16 in r²SCAN, after its first step), so distances may be a few hundredths of an Å off its own minimum, or still the last one's. One k-point can split bonds that should be equal, by as much as 6% for a soft centre in a narrow gap, and so a splitting of that size doesn't show a real distortion. A guest's move off its site may be false too. Orbitals are Kohn–Sham ones at the supercell's one k-point, which misses the band edges, and count from that functional's own valence-band top with no correction for the cell's charge, so they aren't transition levels. The nearest atoms needn't all be bonded.", "host_band_edges_on_r²SCAN's_structure_with_the_mean_potentials_aligned": {"r²SCAN": {"valence_band_top_eV": 0.0, "conduction_band_bottom_eV": 1.95}, "HSE06": {"valence_band_top_eV": -0.34, "conduction_band_bottom_eV": 2.16}}, "host_static_permittivity_in_r²SCAN_principal_values": [9.2, 9.2, 9.2], "r²SCAN": {"moments_and_shares": "within VASP's atomic spheres", "nearest_atoms_of_the_replaced_atom_Å": {"Se": [2.52, 2.52, 2.52, 2.52]}, "by_charge": {"+1": {"no_atom_moved_in_this_functional": true, "nearest_atoms_Å": {"Se": [2.43, 2.43, 2.43, 2.43]}, "guest_off_its_site_Å": 0.01, "largest_move_of_a_host_atom_Å": 0.1, "the_cell's_moment_μB": 0, "highest_filled_orbital": {"eV": -0.17, "percent_on_the_guest": 0}, "lowest_empty_orbital": {"eV": 2.63, "percent_on_the_guest": 13}}}}, "HSE06": {"moments_and_shares": "Hirshfeld's and Voronoi's, in our DFT code", "nearest_atoms_of_the_replaced_atom_Å": {"Se": [2.52, 2.52, 2.52, 2.52]}, "by_charge": {"+1": {"nearest_atoms_Å": {"Se": [2.42, 2.42, 2.42, 2.42]}, "guest_off_its_site_Å": 0.01, "largest_move_of_a_host_atom_Å": 0.11, "the_cell's_moment_μB": 0, "highest_filled_orbital": {"eV": -0.18, "percent_on_the_guest": 0}, "lowest_empty_orbital": {"eV": 3.23, "percent_on_the_guest": 6}}}}, "DD-RSH-CAM": {"moments_and_shares": "Hirshfeld's and Voronoi's, in our DFT code", "nearest_atoms_of_the_replaced_atom_Å": {"Se": [2.51, 2.51, 2.51, 2.51]}, "by_charge": {"+1": {"no_atom_moved_in_this_functional": true, "nearest_atoms_Å": {"Se": [2.41, 2.41, 2.42, 2.42]}, "guest_off_its_site_Å": 0.01, "largest_move_of_a_host_atom_Å": 0.1, "the_cell's_moment_μB": 0, "highest_filled_orbital": {"eV": -0.19, "percent_on_the_guest": 0}, "lowest_empty_orbital": {"eV": 3.91, "percent_on_the_guest": 8}}, "-1": {"nearest_atoms_Å": {"Se": [2.59, 2.6, 2.6], "Zn": [2.9, 2.9, 2.9]}, "guest_off_its_site_Å": 1.57, "largest_move_of_a_host_atom_Å": 0.36, "the_cell's_moment_μB": 0, "highest_filled_orbital": {"eV": 1.71, "percent_on_the_guest": 32}, "lowest_empty_orbital": {"eV": 4.13, "percent_on_the_guest": 1}}}}}, "structure": {"host": {"relaxed_in": "r²SCAN", "relaxed_by": "our DFT code", "cell": {"a": 11.404}, "sites": [["Mg", "4a", 0, 0, 0], ["Zn", "4b", 0.5, 0.5, 0.5], ["Zn", "24g", 0.0001, 0.25, 0.25], ["Se", "16e", 0.128, 0.128, 0.128], ["Se", "16e", 0.6251, 0.6251, 0.6251]], "starting_structure": "an ordered model of a disordered alloy, made by putting other elements into a structure from the Materials Project or the Crystallography Open Database and relaxing it with the learned potential PET-OMat"}, "defect_in_r²SCAN": {"supercell_vectors_Å": [[0.0, 11.404, 0.0], [-11.404, 0.0, 0.0], [0.0, 0.0, 11.404]], "the_16_nearest_atoms_from_the_guest_by_charge_Å": {"+1": [["Se", -1.4, -1.4, 1.4], ["Se", 1.4, -1.39, -1.4], ["Se", 1.41, 1.41, 1.4], ["Se", -1.4, 1.41, -1.41], ["Zn", -0.04, -2.85, -2.85], ["Zn", 2.86, -2.85, 0.04], ["Zn", -0.04, 2.86, 2.85], ["Zn", -2.85, -0.04, -2.85], ["Zn", 2.85, -0.04, 2.85], ["Zn", -2.85, 2.86, 0.04], ["Zn", 0.04, -2.85, 2.85], ["Zn", -2.85, -2.85, -0.04], ["Zn", 2.85, 0.04, -2.85], ["Zn", -2.85, 0.04, 2.85], ["Zn", 2.85, 2.85, -0.04], ["Zn", 0.04, 2.86, -2.85]]}}}, "notes": {"on all the methods": ["Charges from +1 to −1 were calculated, in a supercell of 64 atoms whose images lie 11.4 Å apart. There, at one mean-value k-point, away from Γ, VASP relaxed 34 defect structures with PBEsol, and then, with r²SCAN, the best at each charge that the defect held. A relaxation stops, often at its first step in the second functional, once it is predicted to gain under 4 meV more in the first or 8 meV in the second (16 after its first step), and that gain is counted. One that runs out of steps may have up to 50 meV left. The size correction (after Kumagai and Oba) uses a static permittivity of 9.2. Of the structures in PBEsol, 20 began from random distortions, at charges of +1, 0 and −1. Where PBEsol left other forms near the best there, the lowest few were relaxed in r²SCAN too. Last, two in PBEsol began from the best structure of a nearby charge. That stage found no clearly lower state that is counted.", "Only the nearest neighbours are listed, so longer bonds may be left out.", "Every value leaves out spin–orbit coupling, which in r²SCAN narrows the host's gap by 0.12 eV (6%).", "The host was relaxed with its symmetry kept. On a coarser k-mesh that both codes took, VASP's gap with the supercell's PAW files differs from our DFT code's in HSE06 by −0.019 eV (−0.7%), and in DD-RSH-CAM by −0.023 eV (−0.7%).", "DD-RSH-CAM's share of exact exchange comes from the electronic permittivity in r²SCAN, and wasn't made self-consistent. Fitted to the screening in the random-phase approximation on r²SCAN's bands, its inverse range is 1.22 Å⁻¹.", "The search can still miss a lower structure. In 91 settled defects of a random sample, twelve further random starting structures at each charge that they held lowered the least energy at some Fermi level by over 0.1 eV in 11, in r²SCAN's first supercell. The median of those falls was 0.4 eV (17% of the gap), and the largest 1.9 eV. Counting unstable charges too, 27 of 424 states fell by over 0.1 eV. This record's values include no such further random structures.", "To scale any error here, 0.1 eV is 4% of this crystal's gap in HSE06. The tests and other runs of ours that the methods' notes cite mostly used earlier builds of the programs."], "on r²SCAN": ["Aligned by the mean electrostatic potential, HSE06's valence-band top lies 0.34 eV below r²SCAN's, and its conduction-band bottom 0.20 eV above r²SCAN's, whose gap is 1.95 eV with the supercell's settings. Unless it is said below, a deep level stays put while those edges move, so its depth changes by that edge's shift.", "With r²SCAN, VASP also relaxed the states that are stable or nearly so in a larger supercell, of 128 atoms whose images lie 16.1 Å apart, and corrected them likewise. That changed their energies by +0.04 eV at +1, +0.02 eV at 0 and +0.05 eV at −1. The results include those changes, while the structures are the first cell's. Any other charge takes the change of the nearest one that was repeated. Counting from the valence-band top, the first cell alone gave (+1/0) shallow, about 0.023 eV from the conduction-band bottom by a hydrogen-like model.", "The level (+1/0) is shallow: no deeper state of its electron was found by a search that began in PBEsol, and a hydrogen-like model with a calculated band mass of 0.14 free-electron masses binds it by roughly 0.023 eV. No negative state was found to be stable in the gap (though the crossing (+1/−1) lies only 0.14 eV inside the conduction band).", "At a charge of +1, it has 4 Se at 2.43 Å, where Mg had 4 Se at 2.53 Å.", "At a charge of −1 it or the atoms near it can rearrange, but the best such structure that was found misses being stable by 0.30 eV where it comes nearest: it has 3 Se at 2.62 Å and 3 Zn at 2.87 Å, where Mg had 4 Se at 2.53 Å (of which 1 Se is now 3.82 Å away), and lies 1.6 Å off the site.", "These energies put the crystal 8 meV per atom above its competing phases of other formulas, which is within the functional's error, so it is taken as level with them, which narrows the chemical potentials' range or fixes them.", "With the Fermi level less than 1.44 eV above the valence-band top its energy is below zero, so it would form until it had pushed the Fermi level back.", "HSE06 often makes so wide a gap too narrow, by a few tenths of an eV or, in the widest, by over 2 eV, so levels may lie further from one edge or both than is given, and one just inside the true gap may be missed. The edges' error also passes into the formation energies of charged states, and of those with a shallow or localised carrier.", "The chemical potentials rest on energies at 0 K in r²SCAN, by our DFT code, of the elements, the host and any competing phases, each relaxed within its symmetry and searched for lower magnetic states in small cells. Those phases were picked from lists of known and predicted crystals by earlier calculations and learned potentials' estimates, so one may have been missed. Unmeasured cells that seem to be only the host with a little of the guest weren't counted.", "The formation energy depends only on the difference between the two chemical potentials, and other pairs may give the same."], "on HSE06": ["Our DFT code then relaxed the perfect cell and three of the defect's structures in HSE06, on the same lattice. The perfect cell's atoms hardly moved. The valence-band top and the gap of 2.50 eV are HSE06's by our DFT code for the crystal's own cell, whose atoms were relaxed likewise, but on a k-mesh and with its symmetry kept. That hardly changed the gap.", "At each structure's end our DFT code searched for a lower electronic state, with the net spin free. The atoms were held in that search, so it can miss a state that is lower only once they have moved. For the states that count it found none more than 0.03 eV lower.", "With r²SCAN, VASP also relaxed the states that are stable or nearly so in a larger supercell, of 128 atoms whose images lie 16.1 Å apart, and corrected them likewise. That changed their energies by +0.04 eV at +1, +0.02 eV at 0 and +0.05 eV at −1. HSE06 wasn't run in that cell, and its energies at those charges are given the same changes. Any other charge takes the change of the nearest one that was repeated.", "As the Fermi level rises through the gap, the defect's charge goes from +1 to 0. (+1/0) is shallow: no deeper state of its electron was found, and a hydrogen-like model with a calculated band mass of 0.14 free-electron masses binds it by roughly 0.023 eV. No negative state was found to be stable in the gap (though the crossing (+1/−1) lies only 0.22 eV inside the conduction band).", "Counting from the valence-band top, the study from r²SCAN's energies, in the same gap, has (+1/0) shallow, about 0.023 eV from the conduction-band bottom by a hydrogen-like model.", "At a charge of +1, it has 4 Se at 2.42 Å, where Mg had 4 Se at 2.53 Å.", "At a charge of −1 it can rearrange, but the best such structure that was found misses being stable by 0.47 eV where it comes nearest: it has 3 Se at 2.61 Å and 3 Zn at 2.89 Å, where Mg had 4 Se at 2.53 Å (of which 1 Se is now 3.78 Å away), and lies 1.6 Å off the site.", "The defect's own relaxation in HSE06 gained 0.00 eV at +1, 0.01 eV at 0 and 0.02 eV at −1.", "A shallow level's depth isn't the hybrid's own, since the model takes the mass and permittivity that the study in r²SCAN used. HSE06 often makes so wide a gap too narrow, by a few tenths of an eV or, in the widest, by over 2 eV, so levels may lie further from one edge or both than is given, and one just inside the true gap may be missed."], "on DD-RSH-CAM": ["Our DFT code then relaxed the perfect cell and three of the defect's structures in DD-RSH-CAM, on the same lattice. The perfect cell's atoms moved by up to 0.01 Å, which gained 0.02 eV, and the defect's structures were given the same moves beforehand. The valence-band top and the gap of 3.20 eV are DD-RSH-CAM's by our DFT code for the crystal's own cell, whose atoms were relaxed likewise, but on a k-mesh and with its symmetry kept. That hardly changed the gap. DD-RSH-CAM's share of exact exchange falls from 100% at short range to 16% at long range, which is the inverse of the crystal's electronic permittivity, and is half way between at 0.4 Å.", "At each structure's end our DFT code searched for a lower electronic state, with the net spin free. The atoms were held in that search, so it can miss a state that is lower only once they have moved. For the states that count it found none more than 0.03 eV lower.", "With r²SCAN, VASP also relaxed the states that are stable or nearly so in a larger supercell, of 128 atoms whose images lie 16.1 Å apart, and corrected them likewise. That changed their energies by +0.04 eV at +1, +0.02 eV at 0 and +0.05 eV at −1. DD-RSH-CAM wasn't run in that cell, and its energies at those charges are given the same changes. Any other charge takes the change of the nearest one that was repeated.", "As the Fermi level rises through the gap, the defect's charge goes from +1 to −1. (+1/−1) lies 3.16 eV above the valence-band top and 0.04 eV below the conduction-band bottom. It takes more than one electron at once, but there the charge 0 lies 0.02 eV higher by a hydrogen-like estimate, so near that a negative U isn't shown.", "Counting from the valence-band top, the study from r²SCAN's energies, in HSE06's gap of 2.5 eV, has (+1/0) shallow, about 0.023 eV from the conduction-band bottom by a hydrogen-like model.", "At a charge of +1, it has 4 Se at 2.42 Å, where Mg had 4 Se at 2.52 Å. At a charge of −1, it has 3 Se at 2.60 Å and 3 Zn at 2.90 Å, where Mg had 4 Se at 2.52 Å (of which 1 Se is now 3.71 Å away), and lies 1.6 Å off the site.", "The defect's own relaxation in DD-RSH-CAM gained 0.00 eV at +1, 0.02 eV at 0 and 0.02 eV at −1.", "A charge of 0 came out stable in r²SCAN, and here its energy is only an estimate, so the level that skips it may be false.", "The level (+1/−1) lies so near the conduction-band bottom that the charge −1 may not be stable."]}, "run_times": ["HSE06 single point, with a search for lower states, in our DFT code (64 atoms): 235 s on 8 vCPUs (AMD EPYC).", "HSE06 relaxation, with a search for lower states, in our DFT code, 4 runs (64 atoms): 91 to 786 s each on 8 vCPUs (AMD EPYC, Intel Xeon).", "HSE06 band edges of the host in our DFT code (16 atoms): 20 s on 16 vCPUs (AMD EPYC).", "HSE06 relaxation of the host's own cell in our DFT code (16 atoms): 105 s on 8 vCPUs (Intel Xeon).", "HSE06 band edges of the host in our DFT code (16 atoms): 64 s on 8 vCPUs (AMD EPYC).", "DD-RSH-CAM single point, with a search for lower states, in our DFT code (64 atoms): 280 s on 8 vCPUs (AMD EPYC).", "DD-RSH-CAM relaxation, with a search for lower states, in our DFT code, 4 runs (64 atoms): 210 to 613 s each on 8 vCPUs (AMD EPYC).", "DD-RSH-CAM band edges of the host in our DFT code (16 atoms): 48 s on 16 vCPUs (AMD EPYC).", "DD-RSH-CAM relaxation of the host's own cell in our DFT code (16 atoms): 224 s on 8 vCPUs (Intel Xeon).", "DD-RSH-CAM band edges of the host in our DFT code (16 atoms): 260 s on 8 vCPUs (Intel Xeon).", "HSE06 single point of a reference in our DFT code, 2 runs (2 to 4 atoms): 17 to 23 s each on 8 vCPUs (AMD EPYC).", "r²SCAN single point, with a search for lower states, in our DFT code, 2 runs (64 atoms): 56 to 57 s each on 8 vCPUs (AMD EPYC).", "r²SCAN single point of a reference in our DFT code, 2 runs (2 to 4 atoms): 3 to 4 s each on 8 vCPUs (AMD EPYC)."]}